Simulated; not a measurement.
{"formula": "Ag2GeTe3", "space_group": "Cmc2_1", "property": "Seebeck coefficient against doping and temperature", "of": {"carriers": "electrons"}, "method": {"name": "Boltzmann equation at a constant relaxation time, on HSE06's bands with spin–orbit coupling, as our own script fitted them to its levels and r²SCAN's", "program": "The DFT code and BoltzTraP2 26.3.1", "known_error": "In our tests on five undoped semimetals at 300 K, it had the wrong sign in two, and missed the measured coefficients by 8 to 79 μV/K, while it gave another, Fe₂VAl, a false gap of about 1 eV. In later tests with the DFT code on ScAs and WSi₂, whose bands overlap by over 1 eV, it had the right signs, and missed their small coefficients by up to 7 μV/K. In our tests on 16 doped crystals with gaps under 1 eV in r²SCAN, it missed 66 measured coefficients by 20 μV/K in the median, and nine in ten by under 70."}, "notes": ["BoltzTraP2 interpolated the bands from 152 k-points that symmetry leaves distinct, and misses further points near the edges by about 4 meV.", "The undoped values hang on the gap, and the coefficient above all on the assumption that electrons and holes have the same relaxation time. At 300 K they hold only for a perfect crystal, since a real one's defects can outnumber so few carriers.", "Each mass is that of one parabolic band with as many electrons and the same conductivity or Seebeck coefficient. Those are of the electrons alone, and count the undoped crystal's own among them.", "The values without an axis are for grains of all orientations side by side.", "While one sign of carrier conducts, the coefficient depends on how the relaxation time changes with energy, and not on its length. The second set of values has scattering in proportion to the density of states, which in doped crystals missed measurements by more, nearly always falling short, and sometimes had the wrong sign.", "Doping only moves the Fermi level in the static crystal's bands, which is crude at 10²¹ per cm³. Phonon drag and polarons are left out, and whether the crystal can be so doped or so heated isn't calculated.", "The remaining notes are on the crystal's structure and ground state.", "The ground state's two gaps alone don't show whether spin–orbit coupling has inverted the bands.", "r²SCAN+rVV10 puts Cu's and Ag's filled d levels too high, so such a compound's gap is typically 0.6 to 1.1 eV too narrow, and can close.", "With spin–orbit coupling a gap in r²SCAN+rVV10 is usually too narrow, unless the bands are inverted, so it needn't be nearer the real one than the gap without."], "caution": "The crystal's structure or ground state is in some doubt; see the notes after the results.", "structure": {"cell": {"a": 13.237, "b": 7.665, "c": 7.277}, "sites": [["Ag", "8b", 0.1619, 0.1603, 0], ["Ge", "4a", 0, 0.3379, 0.4751], ["Te", "4a", 0, 0.3388, 0.8473], ["Te", "8b", 0.1621, 0.1807, 0.3775]], "relaxed_in": "r²SCAN+rVV10", "starting_structure": "a calculated one from the Alexandria database"}, "values": {"net_doping_per_cm3": [1e+18, 1e+19, 1e+20, 1e+21], "seebeck_coefficient_microvolt_per_K": {"300 K": [-195, -99, -99, -39], "600 K": [-388, -250, -169, -71], "900 K": [-113, -327, -228, -97]}, "seebeck_coefficient_with_scattering_by_density_of_states_microvolt_per_K": {"300 K": [-134, 4, 90, 28], "600 K": [-265, -92, 48, 73], "900 K": [-245, -189, -27, 87]}, "seebeck_coefficient_by_axis_microvolt_per_K": {"a": {"300 K": [-198, -102, -108, -40], "600 K": [-406, -261, -179, -69], "900 K": [-260, -359, -234, -92]}, "b": {"300 K": [-192, -104, -107, -46], "600 K": [-395, -263, -182, -77], "900 K": [-72, -329, -239, -100]}, "c": {"300 K": [-195, -95, -88, -31], "600 K": [-374, -236, -153, -67], "900 K": [-63, -304, -216, -99]}}, "conductivity_over_relaxation_time_1e18_per_ohm_m_s": {"300 K": [0.28, 1.8, 7.1, 29], "600 K": [0.12, 0.97, 5.4, 24], "900 K": [0.25, 0.54, 3.8, 20]}, "conductivity_over_relaxation_time_by_axis_1e18_per_ohm_m_s": {"a": {"300 K": [0.23, 1.5, 6.3, 29], "600 K": [0.1, 0.82, 4.9, 24], "900 K": [0.18, 0.47, 3.4, 19]}, "b": {"300 K": [0.21, 1.3, 5.7, 27], "600 K": [0.096, 0.75, 4.4, 23], "900 K": [0.22, 0.45, 3.2, 18]}, "c": {"300 K": [0.4, 2.6, 9.4, 31], "600 K": [0.17, 1.3, 6.9, 27], "900 K": [0.35, 0.71, 4.7, 23]}}, "undoped_seebeck_coefficient_microvolt_per_K": {"300 K": -461, "600 K": -188, "900 K": -39}, "undoped_seebeck_coefficient_with_scattering_by_density_of_states_microvolt_per_K": {"300 K": -741, "600 K": -377, "900 K": -241}, "undoped_seebeck_coefficient_by_axis_microvolt_per_K": {"a": {"300 K": -670, "600 K": -344, "900 K": -204}, "b": {"300 K": -402, "600 K": -139, "900 K": 7}, "c": {"300 K": -395, "600 K": -140, "900 K": 11}}, "undoped_conductivity_over_relaxation_time_1e18_per_ohm_m_s": {"300 K": 0.00016, "600 K": 0.03, "900 K": 0.24}, "undoped_conductivity_over_relaxation_time_by_axis_1e18_per_ohm_m_s": {"a": {"300 K": 0.00011, "600 K": 0.021, "900 K": 0.17}, "b": {"300 K": 0.00012, "600 K": 0.024, "900 K": 0.22}, "c": {"300 K": 0.00024, "600 K": 0.044, "900 K": 0.35}}, "undoped_carriers_of_each_sign_per_cm3": {"300 K": 420000000000000.0, "600 K": 1.7e+17, "900 K": 2.6e+18}, "fermi_level_above_the_conduction_band_bottom_eV": {"300 K": [0.02, 0.13, 0.23, 0.38], "600 K": [-0.08, 0.04, 0.18, 0.36], "900 K": [-0.17, -0.08, 0.1, 0.32]}, "conductivity_mass_in_electron_masses": {"300 K": [0.1, 0.16, 0.39, 0.97], "600 K": [0.23, 0.29, 0.52, 1.2], "900 K": [0.56, 0.58, 0.75, 1.4]}, "seebeck_mass_in_electron_masses": {"300 K": [0.092, 0.17, 0.77, 1.3], "600 K": [0.25, 0.34, 0.78, 1.2], "900 K": [0.61, 0.65, 0.88, 1.2]}, "highest_power_factor_over_relaxation_time_1e10_W_per_m_K2_s": {"300 K": 7.8, "600 K": 19, "900 K": 25}, "doping_at_that_power_factor_per_cm3": {"300 K": 2e+20, "600 K": 3e+20, "900 K": 4e+20}, "seebeck_coefficient_at_that_power_factor_microvolt_per_K": {"300 K": -83, "600 K": -127, "900 K": -155}, "with_a_coefficient_of_at_least_100_microvolt_per_K": {"highest_power_factor_over_relaxation_time_1e10_W_per_m_K2_s": {"300 K": 6.9}, "doping_at_that_power_factor_per_cm3": {"300 K": 9e+19}, "seebeck_coefficient_at_that_power_factor_microvolt_per_K": {"300 K": -100}}, "gap_of_these_bands_eV": 0.44}, "ground_state": {"method": "r²SCAN+rVV10", "program": "dft", "energy_above_hull_meV_per_atom": 19, "magnetic_order": "none"}, "notes_on_the_results": {"notes": ["The bands are r²SCAN's, corrected by a fit to HSE06's own levels at 50 k-points. Near the edges the fit misses a point that is left out of it by about 8 meV, on average.", "The bands have a gap of 0.44 eV, against a gap of 0.13 eV in r²SCAN with spin–orbit coupling.", "Within 0.3 eV of their bottom, the conduction bands have minima at Γ (one valley), at a point near k = (0.98, 0.32, 0.27) (4 valleys, in one spin–orbit branch, 0.18 eV higher) and at a point near k = (0, 0.63, 0.27) (4 valleys, in one spin–orbit branch, 0.22 eV higher). Here k is in the reciprocal axes of the conventional cell. Valleys with a barrier of under 15 meV between them count as one. Where the coupling parts the spins, a valley that is named for a point may lie beside it.", "The undoped crystal's own electrons and holes change the coefficient by 10 μV/K or more up to 10¹⁸ per cm³ at 600 K and up to 10¹⁹ at 900 K, and the second set's often at heavier doping and lower temperature too. Those values hang on the gap, and on giving electrons and holes the same relaxation time.", "The highest power factor is sought among the dopings of 10¹⁷ to 10²¹ per cm³ that give the coefficient the carriers' own sign, and leave the Fermi level within 0.5 eV of the gap. At 300 K its coefficient is under 100 μV/K in size, so the carriers' own conduction of heat would leave a poor thermoelectric.", "The remaining notes are on the crystal's structure and ground state.", "Another structure of this formula, one from our own calculations in space group Cc, lies 6 meV per atom below the crystal."]}, "run_times": {"this_property": ["r²SCAN single point, 2 runs (12 atoms): 21 s (36 k-points) and 44 s (5×5×5 k-mesh) on 4 vCPUs (AMD EPYC).", "r²SCAN single point with band energies (12 atoms, 72 k-points, bands at 76 k-points): 26 s on 16 vCPUs (AMD EPYC).", "r²SCAN single point with band energies, 2 runs (12 atoms, 72 k-points): 24 s (bands at 7 k-points) and 32 s (bands at 11 k-points) on 4 vCPUs (AMD EPYC).", "r²SCAN+SOC single point with band energies, 8 runs (12 atoms, 60 k-points): from 14 s (bands at 5 k-points) to 85 s (bands at 56 k-points) on 16 vCPUs, summing to 5.6 min.", "Gaussian-process model of a hybrid's correction to the bands, 4 runs: 1 to 2 s each on 4 vCPUs (AMD EPYC), summing to 6 s.", "HSE06+SOC single point with band energies, 7 runs (12 atoms, 3×3×3 k-mesh, bands at 6 k-points, light settings): 1.7 to 5.2 min each on 32 vCPUs, summing to 26 min.", "BoltzTraP2, band interpolation and Boltzmann transport (12 atoms, 12 bands, 152 irreducible k-points): 13 s on 4 vCPUs (AMD EPYC).", "BoltzTraP2, band interpolation and search for valleys (12 atoms, 12 bands, 152 irreducible k-points): 9 s on 4 vCPUs (AMD EPYC).", "Together these used 16 vCPU-hours."]}}